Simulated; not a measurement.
{"formula": "BaLa2Co3O9", "space_group": "Cm", "property": "orbital make-up of the electronic states", "method": {"name": "r²SCAN+U (U = 2.3 eV on Co), with Löwdin's projections of the states", "program": "our DFT code", "known_error": "In our tests on eleven compounds of Cr to Ni, VASP's U, which acts on other orbitals than our DFT code's, gave the d states 1 to 9 points more of the valence edge, in one made the lowest empty state another band's, and moved the d states' centre up by up to 0.4 eV and the anion's p down by up to 0.6 in the five where those were compared, while another choice of orbitals often changes a share by 10 to 60% of itself."}, "notes": ["Our DFT code projects the states on free atoms' orbitals, made orthogonal by Löwdin's method, and our own script averages over energy, so counts and shares are approximate.", "A shell's centre is the mean energy of the middle 80% of its filled states, over all its element's atoms, and its marks are the means around their 10% and 90% points. Its count includes its share of the bonds, so a formally empty shell has one too.", "What a shell has below the lowest energy that is counted, as in the 2s bands of N, O and F, is left out, so its count can be short.", "Energies are from the Fermi level, and states are counted down to −12 eV, or −17 for Ba 5p. A shell may have gaps between its marks, so its centre is a mean and needn't be a level. Weight in a distant band can pull a mark far out, and the centre too.", "The U lowers the filled states of the shell that it acts on and raises the empty ones, so these figures depend on its size.", "Densities of states are of both spins, and are converged to about 5%, except beside narrow peaks and in dips. Those at the Fermi level are averaged over about 0.1 eV, so beside a steep edge they take in its tail.", "The rest of the states lies in shells that aren't named, such as most elements' outer s, or in no orbital, as between the atoms. Most metals' empty p shells aren't projected on, so their neighbours' counts and shares take in part of that weight.", "The empty d shell of Ba is projected on for the shares, and not for the counts.", "The d shells of Ba and La are wide enough to take in part of the neighbours' states, so their weight in the filled states and at the Fermi level can be too high.", "The f shell of La is empty in the free atom, so its count is mixed in from other states, and its weight in the filled states and at the Fermi level depends much on the projection.", "These states are calculated without spin–orbit coupling, which would split Ba 5p.", "The remaining notes are on the crystal's structure and ground state.", "r²SCAN+U can choose the wrong magnetic order, or give one to a crystal that really has none."], "caution": "The crystal's structure or ground state is in some doubt; see the notes after the results.", "structure": {"cell": {"a": 9.522, "b": 5.529, "c": 13.389, "beta": 90.98}, "sites": [["Ba", "2a", 0, 0, 0], ["Ba", "2a", 0.0063, 0, 0.5019], ["La", "2a", 0.3367, 0, 0.6709], ["La", "2a", 0.3349, 0, 0.169], ["La", "2a", 0.6636, 0, 0.8331], ["La", "2a", 0.6781, 0, 0.3336], ["Co", "2a", 0.0081, 0, 0.2514], ["Co", "2a", 0.3336, 0, 0.9184], ["Co", "2a", 0.3382, 0, 0.4186], ["Co", "2a", 0.6681, 0, 0.5832], ["Co", "2a", 0.6698, 0, 0.0839], ["Co", "2a", 0.9995, 0, 0.7515], ["O", "2a", 0.1644, 0, 0.3407], ["O", "2a", 0.1821, 0, 0.8216], ["O", "2a", 0.4855, 0, 0.0144], ["O", "2a", 0.5232, 0, 0.4883], ["O", "2a", 0.8159, 0, 0.6788], ["O", "2a", 0.8511, 0, 0.168], ["O", "4b", 0.0723, 0.2594, 0.6698], ["O", "4b", 0.1088, 0.2566, 0.1778], ["O", "4b", 0.2423, 0.2534, -0.0047], ["O", "4b", 0.2691, 0.2381, 0.5059], ["O", "4b", 0.4253, 0.2392, 0.8333], ["O", "4b", 0.4031, 0.2359, 0.3283]], "relaxed_in": "r²SCAN+U (U = 2.3 eV on Co)", "starting_structure": "a calculated one from the Materials Project"}, "values": {"filled_shells": {"Ba 5p": {"electrons_per_atom": 5.9, "centre_eV": -10.69, "lower_mark_eV": -10.9, "upper_mark_eV": -8.0}, "La 5d": {"electrons_per_atom": 1.1, "centre_eV": -3.39, "lower_mark_eV": -5.9, "upper_mark_eV": -1.6}, "La 4f": {"electrons_per_atom": 0.2, "centre_eV": -2.45, "lower_mark_eV": -5.2, "upper_mark_eV": -1.2}, "Co 3d": {"electrons_per_atom": 6.9, "centre_eV": -4.67, "lower_mark_eV": -7.2, "upper_mark_eV": -1.4}, "O 2p": {"electrons_per_atom": 5.0, "centre_eV": -3.04, "lower_mark_eV": -5.9, "upper_mark_eV": -1.2}}, "states_at_the_fermi_level_per_eV_per_atom": 0.07, "mean_states_per_eV_per_atom_in_ranges_from_the_fermi_level": {"−1.5 to 0 eV": 0.47, "−0.3 to 0 eV": 0.051, "0 to 0.3 eV": 0.11, "0 to 1.5 eV": 0.27}, "shares_at_the_fermi_level_percent": {"O 2p": 63, "Co 3d": 32, "the rest": 5}, "states_at_the_fermi_level_per_eV_per_atom_of_its_element": {"Ba 5d": 0.001, "La 5d": 0.002, "La 4f": 0.001, "Co 3d": 0.11, "O 2p": 0.074}}, "ground_state": {"method": "r²SCAN+U", "program": "our DFT code", "energy_above_hull_meV_per_atom": 50, "magnetic_order": "antiferromagnetic", "kind_of_order_is_decided_in_this_method": false}, "notes_on_the_results": {"notes": ["Within 1.5 eV of the Fermi level the density of states, per eV and atom and averaged over about 0.1 eV, is highest (1.04) at the lower end of that range. Within 1.5 eV of the Fermi level it is lowest (0.044) at −0.10 eV.", "The remaining notes are on the crystal's structure and ground state.", "Started from a learned potential's guess instead, DFT relaxes the crystal into another form, with space group Cc and 11.75 Å³ per atom, which is 5 meV per atom lower.", "Another structure of this formula, one from the Materials Project in space group C2/m, lies 7 meV per atom below the crystal.", "The magnetic order is undecided, since the lowest states are too close to rank with confidence.", "The electrons with a U may settle in several states, and this is the lowest that a search found in this cell.", "The crystal comes out as a metal with its U, which suits insulators: a U favours moments, and an order of charges or orbitals that would open a gap can be missed."]}, "run_times": {"this_property": ["Our DFT code, r²SCAN+U single point with density of states, 2 runs (60 atoms, 192 k-points, 588-point k-mesh for the density of states, spin-polarised): 44 to 73 min each on 32 vCPUs (Intel Xeon).", "Of these, the runs added for the analysis of the shells (methods run: r²SCAN+U) used 24 vCPU-hours.", "Of these, the runs added for the analysis of the Fermi level (methods run: r²SCAN+U) used 39 vCPU-hours.", "A calculation may also rest on runs that weren't added for it."]}}